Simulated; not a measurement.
{"formula": "Ga3PTe3", "space_group": "Cm", "property": "Pockels effect", "method": {"name": "r²SCAN perturbation theory for χ⁽²⁾, the Raman tensors and the Born charges, and r²SCAN+rVV10 finite displacements for the vibrations at Γ, in a clamped cell at 0 K and at low optical frequency", "program": "The DFT code, with our own scripts for combining those by Veithen, Gonze and Ghosez's formula", "known_error": "The error of these figures isn't known, since our tests against measurement counted no such run."}, "caution": "Some of these results are doubtful; see the notes after them.", "structure": {"cell": {"a": 13.499, "b": 4.046, "c": 7.1, "beta": 99.13}, "sites": [["Ga", "2a", 0, 0, 0], ["Ga", "2a", 0.2455, 0, 0.7589], ["Ga", "2a", 0.4991, 0, 0.5454], ["P", "2a", 0.0657, 0, 0.7087], ["Te", "2a", 0.3092, 0, 0.4418], ["Te", "2a", 0.5778, 0, 0.2153], ["Te", "2a", 0.8051, 0, 0.9905]], "relaxed_in": "r²SCAN+rVV10", "starting_structure": "a calculated one, made by putting other elements into a structure from the Materials Project or the Crystallography Open Database and relaxing it with the learned potential PET-OMat"}, "values": {"largest_r_pm_per_V": null, "largest_n3r_pm_per_V": null, "largest_n3r_over_the_permittivity_along_the_field_pm_per_V": null}, "ground_state": {"method": "r²SCAN+rVV10", "program": "dft", "energy_above_hull_meV_per_atom": 43, "magnetic_order": "none"}, "notes_on_the_results": {"notes": ["Those differ slightly, which adds to the error of any difference between the runs, and can by itself fail a check.", "This run failed a check, so its figures are only in these notes, as calculated, and aren't given as values. In r²SCAN+rVV10 the gap is only 0.05 eV, under our limit of 0.3 eV, below which a response of third order may be far off. In r²SCAN+rVV10 the least direct gap is only 0.05 eV, under our limit of 0.7 eV, below which a response of third order depends strongly on the gap, and may not be converged. In r²SCAN+rVV10 the gap is only 0.05 eV, under our limit of 0.1 eV, below which the response to a field may not be converged.", "The electrons' response keeps r²SCAN's own gap, which is about 0.1 eV on its k-mesh, though a mesh can miss the band edges. The cell is clamped, as above its acoustic resonances, so the part that a piezoelectric strain adds is left out.", "r in pm/V, with its electrons' and its ions' parts in brackets, and x along a, y along b and z normal to both: r₂₁ = −109 (−97.9, −11.4), r₆₂ = −103 (−104, +1.18), r₄₂ = −66.3 (−67.1, +0.76), r₂₃ = −64.1 (−61.5, −2.58), r₃₁ = −20.2 (−18.5, −1.71), r₁₁ = −19.7 (−17.4, −2.22), and the other independent entries are smaller.", "The largest coefficient for any polarisation of the light and direction of the field is 150 pm/V, for light polarised at θ = 70° from z and φ = 59° from x, and a field at θ = 70° from z and φ = 56° from x. The clamped permittivity along that field is 14.5.", "Of that coefficient, taken as positive, the electrons give +146 pm/V and the ions +4.00. The ions' largest parts come from the vibrations at 235 cm⁻¹ (+2.55 pm/V, with its kinetic energy 79% on Ga and 20% on Te), 347 cm⁻¹ (+1.77 pm/V, with 83% on P and 17% on Ga) and 172 cm⁻¹ (−1.70 pm/V, with 52% on Te and 42% on Ga).", "The electrons' refractive index n at low frequency is 3.290 for light polarised along c; 3.335 at θ = 81° from z and φ = 0° from x; 3.448 along b (x lies along a, and z is normal to a and b). A field E changes the refractive index n by −n³rE/2.", "The product n³r reaches 5939 pm/V, for about the same light and field as r.", "The ratio of n³r to the clamped permittivity along the field reaches 418 pm/V, for light polarised at θ = 73° from z and φ = 64° from x, and a field at θ = 66° from z and φ = 43° from x. There n is 3.415, the clamped permittivity is 14.0, and r is 147 pm/V, of which the electrons give +141 pm/V and the ions +6.21. The ions' largest parts come from the vibrations at 235 cm⁻¹ (+3.59 pm/V, with its kinetic energy 79% on Ga and 20% on Te) and 347 cm⁻¹ (+2.51 pm/V, with 83% on P and 17% on Ga).", "Spin–orbit coupling, which this response leaves out, closes the crystal's calculated gap, and if it closes the real one these values don't hold.", "The remaining notes are on the crystal's structure and ground state.", "Another structure of this formula, one built by analogy in space group Pmn2_1, lies 9 meV per atom below the crystal.", "In r²SCAN+rVV10, a gap as narrow as this crystal's is often half the real one, or less."]}, "run_times": {"this_property": ["r²SCAN DFPT Raman tensors and χ⁽²⁾ with their ground state (7 atoms, 144 k-points, 864-point non-uniform k-mesh for the field's response in a reduced basis): 59 min on 16 vCPUs (Intel Xeon).", "r²SCAN DFPT Raman tensors and χ⁽²⁾ with their ground state (7 atoms, 320 k-points, 3,200-point non-uniform k-mesh for the field's response in a reduced basis): 2.3 h on 32 vCPUs (Intel Xeon).", "r²SCAN DFPT Raman tensors and χ⁽²⁾ with their ground state (7 atoms, 600 k-points, 1,575-point k-mesh for the density and further k-points of its own for the field's response): 38 min on 16 vCPUs (Intel Xeon).", "r²SCAN+rVV10 finite-difference Γ-point phonons with their ground state (7 atoms, 225 k-points): 3.2 min on 16 vCPUs (Intel Xeon).", "r²SCAN DFPT permittivity and Born charges with their ground state (7 atoms, 225 k-points, 450-point k-mesh for the density and further k-points of its own for the field's response): 69 s on 16 vCPUs (AMD EPYC).", "Together these used 100 vCPU-hours."]}}